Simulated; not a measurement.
{"formula": "SrBi2Ta2O9", "space_group": "Cmc2_1", "property": "a dopant's or impurity's charge states, levels and formation energy", "of": {"defect": "Ga on Sr's site"}, "series": ["Guests on Sr's site in SrBi2Ta2O9 (Cmc2_1)", "Ga on Sr's site in different crystals"], "results": {"r²SCAN": {"method": {"name": "r²SCAN supercell at one k-point, searched from several starting structures in PBEsol, corrected for its size, and set against HSE06's band edges, with the energies of the states that are stable or nearly so from a larger supercell of 252 atoms", "program": "VASP 6.6.1 for the supercells and the alignment of the band edges, and our DFT code for the host's permittivities, gap in HSE06 and competing phases, with our own scripts for the search, the relaxations and the size correction", "known_error": "As it's run here, 16 levels of single donors were 0.12 eV from measured ones on average, or 39% of their mean depth. It gave no value for 4 more, which may be the harder ones. The tests of the method as it's run here weren't blind: the calculation, and our rules for which values count, were refined after results on those cases had been seen, though nothing was fitted to them. With earlier builds and no larger supercell, a blind test missed our pass mark on 20 donors, whose depths were 0.15 eV from measured ones on average (75% of the mean depth). Formation energies were checked only for 8 interstitial 3d metals in Si, and were 0.43 eV (16%) from measured ones on average, and mostly too low.", "formation_energies": "They are VASP's, all lowered by 0.01 eV, which is our DFT code's difference from it on single points at a charge of +1, each with its own elements. That is because VASP's PAW files here are lighter."}, "values": {"host_band_gap_in_HSE06_eV": 3.77, "stable_charges": [1, -1], "transition_levels": [{"charges": "+1/-1", "above_valence_band_eV": 3.07, "below_conduction_band_eV": 0.69}], "formation_energy_with_fermi_level_at_valence_band_top_eV": {"+1": -0.61, "0": 2.63, "-1": 5.53}, "formation_energy_with_fermi_level_in_mid_gap_eV": 1.27, "growth_for_these_energies": {"favours_the_defect": "most", "chemical_potentials_from_elements_at_0_K_eV": {"Ga": -1.84, "Sr": -5.01}, "in_equilibrium_with": ["elemental Bi", "solid Ga₂O₃ from the Materials Project", "solid BiTaO₄ from the Materials Project", "solid SrTa₂O₆ from the Materials Project"]}, "capture_of_a_carrier": {"charge_before": -1, "captures": "hole", "zero_phonon_line_eV": 2.9, "relaxation_energy_eV": 1.75, "mean_phonon_energy_meV": 31, "huang_rhys_factor": 56.4, "classical_barrier_to_nonradiative_capture_eV": 0.19, "emission_peak_if_radiative_eV": 1.15, "emission_width_at_300_K_eV": 0.75}}, "bader_charges": {"method": "Bader's partition of r²SCAN's density in our DFT code, on VASP's structures and spins, in units of e. They are usually much smaller than formal charges.", "by_the_cell's_charge": {"+1": {"guest": 1.9, "atom_that_it_replaces": 1.63, "nearest_neighbours": [{"element": "O", "count": 4, "mean_charge": -1.35, "in_the_perfect_crystal": -1.36}]}, "−1": {"guest": 0.81, "atom_that_it_replaces": 1.63, "nearest_neighbours": [{"element": "O", "count": 12, "mean_charge": -1.33, "in_the_perfect_crystal": -1.35}]}}}, "second_code": {"method": "Our DFT code repeated the stable states in r²SCAN as single points on VASP's structures and spins, with its own PAW files and its own energies of the elements. It then searched each for a lower electronic state, with the spin free and the atoms held. The structures, the band edges, any change in a larger supercell and any hydrogen-like estimate are taken from the first calculation, so those aren't checked.", "levels_above_valence_band": {"(+1/−1)": {"VASP_eV": 3.07, "dft_eV": 3.1, "difference_as_percent_of_the_gap": 0.7}}, "formation_energy_from_the_elements_in_mid_gap": {"VASP_eV": 4.45, "dft_eV": 4.44, "difference_as_percent": -0.2}, "search_by_charge": {"+1": "It found no state more than 0.05 eV lower.", "−1": "It found no state more than 0.05 eV lower."}}}, "HSE06": {"method": {"name": "HSE06 supercell at one k-point, with the atoms relaxed from where r²SCAN left them after a search in PBEsol, and corrected for its size, with r²SCAN's changes of energy in a larger supercell of 252 atoms", "program": "Our DFT code, after the semilocal runs in VASP 6.6.1, with our own scripts for the search, the relaxations and the size correction", "known_error": "As it's run here, 19 levels of single donors were 0.10 eV from measured ones on average, or 32% of their mean depth. It gave no value for 1 more, which may be the harder ones. The tests of the method as it's run here weren't blind: the calculation, and our rules for which values count, were refined after results on those cases had been seen, though nothing was fitted to them. With an earlier build of VASP, no larger supercell and the atoms held, a blind test missed our pass mark on 20 donors, whose depths were 0.13 eV from measured ones on average (59% of the mean depth)."}, "values": {"host_band_gap_eV": 3.76, "stable_charges": [1, -1], "transition_levels": [{"charges": "+1/-1", "above_valence_band_eV": 3.05, "below_conduction_band_eV": 0.71}]}}, "DD-RSH-CAM": {"method": {"name": "DD-RSH-CAM supercell at one k-point, with the atoms relaxed from where r²SCAN left them after a search in PBEsol, and corrected for its size, with r²SCAN's changes of energy in a larger supercell of 252 atoms", "program": "Our DFT code, after the semilocal runs in VASP 6.6.1, with our own scripts for the search, the relaxations and the size correction", "known_error": "As it's run here, 20 levels of single donors were 0.15 eV from measured ones on average, or 50% of their mean depth, and mostly too deep. The tests of the method as it's run here weren't blind: the calculation, and our rules for which values count, were refined after results on those cases had been seen, though nothing was fitted to them. With an earlier build of VASP, no larger supercell and the atoms held, a blind test missed our pass mark on 17 donors, whose depths were 0.19 eV from measured ones on average (79% of the mean depth)."}, "values": {"host_band_gap_eV": 4.43, "stable_charges": [1, -1], "transition_levels": [{"charges": "+1/-1", "above_valence_band_eV": 3.51, "below_conduction_band_eV": 0.92}]}}}, "agreement": "The functionals r²SCAN, HSE06 and DD-RSH-CAM agree that this defect can turn positive (a donor level) or negative (an acceptor level), and that it is stable at a charge of +1 and −1. A level counts here however deep it is, and needn't dope the crystal. The one level that can be compared is (+1/−1): r²SCAN, HSE06 and DD-RSH-CAM put it 81%, 81% and 79% of the way up their gaps, and differ by 2% of the gap. These results aren't independent: the hybrids start from r²SCAN's structures and spins, or from each other's, and try no other charge, and r²SCAN takes HSE06's band edges.", "formation_energy_from_the_elements_in_mid_gap": {"about": "The guest comes from its element at 0 K, and any atom that it replaces returns to its own, so no compound limits their chemical potentials. The Fermi level is in the middle of HSE06's gap, and each method has its own lowest charge there. The elements have r²SCAN's structures and magnetic orders in each method, but for weak moments and moves worth under 0.05 eV, and any change that r²SCAN found in a larger supercell is added in each. Unless it's noted otherwise, the r²SCAN and rev-vdW-DF2 values are VASP's, shifted by our DFT code's difference from it on single points in r²SCAN. The HSE06 value comes from the same code and supercells as its levels, with no dispersion forces. The rev-vdW-DF2 value comes from single points in VASP on r²SCAN's structures and spins, at each charge within 0.5 eV of the lowest in r²SCAN. HSE06's and rev-vdW-DF2's formation energies haven't been checked against measurements.", "r²SCAN": {"program": "VASP, shifted towards our DFT code", "charge": 1, "energy_eV": 4.44}, "HSE06": {"program": "our DFT code", "charge": 1, "energy_eV": 4.24, "by_charge_with_fermi_level_at_valence_band_top_eV": {"+1": 2.36, "−1": 8.46}}, "rev-vdW-DF2": {"program": "VASP, shifted towards our DFT code", "charge": 1, "energy_eV": 4.39}, "agreement": {"on_the_sign": "they agree", "spread_eV": 0.2, "spread_as_percent_of_the_mean_size": 5}}, "explaining_quantities": {"about": "These are for the first supercell, and the charges that came out stable, except those whose energy is only an estimate. Each functional relaxes from the last one's structure, and stops once it's predicted to gain under 8 meV more (16 in r²SCAN, after its first step), so distances may be a few hundredths of an Å off its own minimum, or still the last one's. One k-point can split bonds that should be equal, by as much as 6% for a soft centre in a narrow gap, and so a splitting of that size doesn't show a real distortion. A guest's move off its site may be false too. Orbitals are Kohn–Sham ones at the supercell's one k-point, which misses the band edges, and count from that functional's own valence-band top with no correction for the cell's charge, so they aren't transition levels. The nearest atoms needn't all be bonded.", "host_band_edges_on_r²SCAN's_structure_with_the_mean_potentials_aligned": {"r²SCAN": {"valence_band_top_eV": 0.0, "conduction_band_bottom_eV": 2.92}, "HSE06": {"valence_band_top_eV": -0.57, "conduction_band_bottom_eV": 3.2}}, "host_static_permittivity_in_r²SCAN_principal_values": [65.8, 75.7, 85.4], "r²SCAN": {"moments_and_shares": "within VASP's atomic spheres", "nearest_atoms_of_the_replaced_atom_Å": {"O": [2.53, 2.58, 2.58, 2.61, 2.61, 2.7, 2.78, 2.78, 2.88, 3.0, 3.0, 3.03]}, "by_charge": {"+1": {"nearest_atoms_Å": {"O": [1.89, 1.95, 1.95, 1.95, 2.76, 2.79, 3.3, 3.31, 3.31], "Ta": [2.97, 2.97], "Sr": [3.33]}, "guest_off_its_site_Å": 0.88, "largest_move_of_a_host_atom_Å": 0.61, "the_cell's_moment_μB": 0, "highest_filled_orbital": {"eV": -0.02, "percent_on_the_guest": 0}, "lowest_empty_orbital": {"eV": 3.2, "percent_on_the_guest": 1}}, "-1": {"no_atom_moved_in_this_functional": true, "nearest_atoms_Å": {"O": [2.61, 2.61, 2.62, 2.66, 2.66, 2.67, 2.81, 2.82, 3.05, 3.05, 3.1, 3.1]}, "guest_off_its_site_Å": 0.07, "largest_move_of_a_host_atom_Å": 0.09, "the_cell's_moment_μB": 0, "highest_filled_orbital": {"eV": 1.14, "percent_on_the_guest": 51}, "lowest_empty_orbital": {"eV": 3.31, "percent_on_the_guest": 0}}}}, "HSE06": {"moments_and_shares": "Hirshfeld's and Voronoi's, in our DFT code", "nearest_atoms_of_the_replaced_atom_Å": {"O": [2.52, 2.58, 2.58, 2.59, 2.59, 2.69, 2.78, 2.78, 2.88, 2.96, 2.96, 3.04]}, "by_charge": {"+1": {"nearest_atoms_Å": {"O": [1.87, 1.93, 1.93, 1.93, 2.74, 2.76, 3.31, 3.32, 3.33], "Ta": [2.94, 2.94], "Sr": [3.32]}, "guest_off_its_site_Å": 0.9, "largest_move_of_a_host_atom_Å": 0.65, "the_cell's_moment_μB": 0, "highest_filled_orbital": {"eV": 0.0, "percent_on_the_guest": 0}, "lowest_empty_orbital": {"eV": 4.09, "percent_on_the_guest": 1}}, "-1": {"nearest_atoms_Å": {"O": [2.6, 2.61, 2.62, 2.67, 2.67, 2.68, 2.82, 2.83, 3.04, 3.05, 3.06, 3.07]}, "guest_off_its_site_Å": 0.07, "largest_move_of_a_host_atom_Å": 0.09, "the_cell's_moment_μB": 0, "highest_filled_orbital": {"eV": 1.26, "percent_on_the_guest": 49}, "lowest_empty_orbital": {"eV": 4.18, "percent_on_the_guest": 0}}}}, "DD-RSH-CAM": {"moments_and_shares": "Hirshfeld's and Voronoi's, in our DFT code", "nearest_atoms_of_the_replaced_atom_Å": {"O": [2.53, 2.58, 2.58, 2.59, 2.59, 2.7, 2.78, 2.78, 2.88, 2.91, 2.91, 3.03]}, "by_charge": {"+1": {"nearest_atoms_Å": {"O": [1.87, 1.92, 1.92, 1.92, 2.71, 2.73, 3.29, 3.31, 3.32], "Ta": [2.92, 2.92], "Sr": [3.32]}, "guest_off_its_site_Å": 0.9, "largest_move_of_a_host_atom_Å": 0.66, "the_cell's_moment_μB": 0, "highest_filled_orbital": {"eV": -0.01, "percent_on_the_guest": 0}, "lowest_empty_orbital": {"eV": 4.77, "percent_on_the_guest": 1}}, "-1": {"nearest_atoms_Å": {"O": [2.59, 2.59, 2.64, 2.68, 2.69, 2.69, 2.82, 2.83, 3.02, 3.03, 3.03, 3.04]}, "guest_off_its_site_Å": 0.07, "largest_move_of_a_host_atom_Å": 0.09, "the_cell's_moment_μB": 0, "highest_filled_orbital": {"eV": 1.42, "percent_on_the_guest": 53}, "lowest_empty_orbital": {"eV": 4.85, "percent_on_the_guest": 0}}}}}, "structure": {"host": {"relaxed_in": "r²SCAN", "relaxed_by": "our DFT code", "cell": {"a": 25.143, "b": 5.553, "c": 5.558}, "sites": [["Sr", "4a", 0, 0.2478, 0], ["Bi", "8b", 0.1999, 0.2819, 0.0875], ["Ta", "8b", 0.0833, 0.2521, 0.4973], ["O", "4a", 0, 0.2068, 0.4833], ["O", "8b", 0.0675, 0.4914, 0.7453], ["O", "8b", 0.0836, 0.0127, 0.2263], ["O", "8b", 0.1567, 0.317, 0.4776], ["O", "8b", 0.2503, 0.0204, 0.2961]], "starting_structure": "a measured one from the Crystallography Open Database"}, "defect_in_r²SCAN": {"supercell_vectors_Å": [[0.0, 0.0, -11.117], [0.0, 11.105, -5.558], [12.571, -2.776, 0.0]], "the_16_nearest_atoms_from_the_guest_by_charge_Å": {"+1": [["O", -0.02, -1.78, 0.64], ["O", 0.0, -0.22, -1.93], ["O", 1.48, 1.21, -0.36], ["O", -1.49, 1.21, -0.36], ["O", 2.27, -1.39, -0.73], ["O", -2.29, -1.4, -0.75], ["Ta", 2.22, 0.12, -1.97], ["Ta", -2.22, 0.12, -1.97], ["O", 2.21, -1.16, 2.15], ["O", -2.25, -1.15, 2.14], ["O", 0.0, 3.22, 0.75], ["Sr", 0.01, -2.68, -1.97], ["O", 1.71, 1.67, 2.33], ["O", -1.72, 1.67, 2.33], ["Ta", -2.16, -2.59, 0.84], ["Ta", 2.18, -2.6, 0.85]], "-1": [["O", 0.0, -2.6, -0.16], ["O", -1.72, 1.46, 1.31], ["O", 1.72, 1.46, 1.32], ["O", -1.72, 1.36, -1.51], ["O", 1.72, 1.36, -1.51], ["O", 0.0, -0.25, 2.66], ["O", -2.17, -1.34, 1.2], ["O", 2.18, -1.33, 1.19], ["O", 0.0, -0.25, -3.04], ["O", 0.0, 3.05, -0.17], ["O", -2.14, -1.52, -1.65], ["O", 2.14, -1.52, -1.66], ["Ta", -2.09, 0.01, 2.67], ["Ta", 2.09, 0.01, 2.67], ["Ta", -2.08, 2.75, -0.09], ["Ta", 2.09, 2.75, -0.1]]}}}, "notes": {"on all the methods": ["Charges from +1 to −1 were calculated, in a supercell of 112 atoms whose images lie 11.1 Å apart. There, at one mean-value k-point, away from Γ, VASP relaxed 53 defect structures with PBEsol, and then, with r²SCAN, the best at each charge that the defect held. A relaxation stops, often at its first step in the second functional, once it is predicted to gain under 4 meV more in the first or 8 meV in the second (16 after its first step), and that gain is counted. One that runs out of steps may have up to 50 meV left. The size correction (after Kumagai and Oba) uses a static permittivity of 66 to 85 by axis. Of the structures in PBEsol, 28 began from random distortions, at charges of +1, 0 and −1. Where PBEsol left other forms near the best there, the lowest few were relaxed in r²SCAN too. Last, two in PBEsol began from the best structure of a nearby charge. That stage, with its finds carried to nearby charges, lowered the first supercell's own state by 0.22 eV at 0.", "Only the nearest neighbours are listed, so longer bonds may be left out.", "Every value leaves out spin–orbit coupling, which in r²SCAN narrows the host's gap by 0.02 eV (1%).", "The host was relaxed with its symmetry kept. On a coarser k-mesh that both codes took, VASP's gap with the supercell's PAW files differs from our DFT code's in HSE06 by −0.061 eV (−1.6%), and in DD-RSH-CAM by −0.062 eV (−1.4%). The conduction-band bottom is set by our DFT code's gap, so depths below it from VASP's cells would change by as much against VASP's own.", "DD-RSH-CAM's share of exact exchange comes from the electronic permittivity in r²SCAN, and wasn't made self-consistent. Fitted to the screening in the random-phase approximation on r²SCAN's bands, its inverse range is 1.40 Å⁻¹.", "The search can still miss a lower structure. In 91 settled defects of a random sample, twelve further random starting structures at each charge that they held lowered the least energy at some Fermi level by over 0.1 eV in 11, in r²SCAN's first supercell. The median of those falls was 0.4 eV (17% of the gap), and the largest 1.9 eV. Counting unstable charges too, 27 of 424 states fell by over 0.1 eV. This record's values include no such further random structures.", "At a charge of 0, the stage with random starts replaced the search's earlier state, for a gain of under 0.5 eV. That earlier state didn't go on to any larger supercell or hybrid, where it could be the lower. ", "To scale any error here, 0.1 eV is 2.7% of this crystal's gap in HSE06. The tests and other runs of ours that the methods' notes cite mostly used earlier builds of the programs."], "on r²SCAN": ["Aligned by the mean electrostatic potential, HSE06's valence-band top lies 0.57 eV below r²SCAN's, and its conduction-band bottom 0.28 eV above r²SCAN's, whose gap is 2.92 eV with the supercell's settings. Unless it is said below, a deep level stays put while those edges move, so its depth changes by that edge's shift.", "With r²SCAN, VASP also relaxed the states that are stable or nearly so in a larger supercell, of 252 atoms whose images lie 15.1 Å apart, and corrected them likewise. That changed their energies by −0.06 eV at +1, −0.05 eV at 0, +0.04 eV at 0 with the electron trapped and 0.00 eV at −1. The results include those changes, while the structures and the relaxation that follows a capture are the first cell's. Any other charge takes the change of the nearest one that was repeated without a trapped carrier. Counting from the valence-band top, the first cell alone gave (+1/−1) at 3.05 eV.", "The level (+1/−1) takes more than one electron at once (negative U), and there the charge 0 lies 0.17 eV higher.", "At a charge of +1, it has 6 O at 1.89 to 2.79 Å, where Sr had 12 O at 2.53 to 3.03 Å (of which 6 O are now 3.30 to 3.65 Å away), and lies 0.9 Å off the site. At a charge of −1, it has 12 O at 2.61 to 3.10 Å, where Sr had 12 O at 2.53 to 3.03 Å.", "At a charge of −1 the defect can capture a hole from the valence-band top, which frees 2.90 eV. The atoms then move, by 6.9 amu^½ Å in mass-weighted distance, and give 1.75 eV to phonons, so the emission peaks at 1.15 eV. Of that relaxation, 0.30 eV is the correction for the cell's size, mostly for the ions' polarisation beyond it. The motion and its forces are only those within the cell. By the forces that set off that motion, the phonons' mean energy is 31 meV, and so the Huang–Rhys factor is 56. That makes the band 0.55 eV wide at half its height in the cold, and 0.75 eV at 300 K. The two states' parabolas cross 0.19 eV up, which is the classical barrier to capture without light. Any error in HSE06's gap passes into these energies. This capture is at the level (0/−1), 2.90 eV above the valence-band top and 0.87 eV below the conduction-band bottom. That isn't among the levels above, since the state at a charge of 0 misses being stable by 0.17 eV where it comes nearest. In that state, with one unpaired electron and 60% of the atoms' spin on one Ga, it has 6 O at 1.93 to 3.14 Å, where Sr had 12 O at 2.53 to 3.03 Å (of which 6 O are now 2.89 to 3.57 Å away), and lies 0.7 Å off the site. Stiff modes rule the phonons' mean energy, so the Huang–Rhys factor is a lower bound. The hole is taken from its band's edge, though by this method it first traps itself in this crystal, by 0.61 eV, which would lower the zero-phonon line by as much. In our tests of an earlier version of this method in GaN, emission peaks were 0.15 to 0.9 eV too low, or 4 to 26% of its gap.", "O₂ is taken as no richer than at 1000 K and 1 bar, and all else is at 0 K. With the Fermi level less than 0.61 eV above the valence-band top its energy is below zero, so it would form until it had pushed the Fermi level back.", "In such a compound of Bi and Ta, HSE06's gap may be too wide as well as too narrow, and the levels' depths err with it. The edges' error also passes into the formation energies of charged states, and of those with a shallow or localised carrier.", "The chemical potentials rest on energies at 0 K in r²SCAN, by our DFT code, of the elements, the host and any competing phases, each relaxed within its symmetry and searched for lower magnetic states in small cells. Those phases were picked from lists of known and predicted crystals by earlier calculations and learned potentials' estimates, so one may have been missed. Unmeasured cells that seem to be only the host with a little of the guest weren't counted."], "on HSE06": ["Our DFT code then relaxed the perfect cell and four of the defect's structures in HSE06, on the same lattice. The perfect cell's atoms moved by up to 0.07 Å, which gained 0.29 eV, and the defect's structures were given the same moves beforehand. The valence-band top and the gap of 3.76 eV are HSE06's by our DFT code for the crystal's own cell, whose atoms were relaxed likewise, but on a k-mesh and with its symmetry kept. That narrowed the gap by 0.01 eV.", "At each structure's end our DFT code searched for a lower electronic state, with the net spin free. The atoms were held in that search, so it can miss a state that is lower only once they have moved. For the states that count it found none more than 0.03 eV lower.", "With r²SCAN, VASP also relaxed the states that are stable or nearly so in a larger supercell, of 252 atoms whose images lie 15.1 Å apart, and corrected them likewise. That changed their energies by −0.06 eV at +1, −0.05 eV at 0 and 0.00 eV at −1. HSE06 wasn't run in that cell, and its energies at those charges are given the same changes. Any other charge takes the change of the nearest one that was repeated without a trapped carrier. Where its own electron is spread and not trapped, that state takes the change of the one without it.", "As the Fermi level rises through the gap, the defect's charge goes from +1 to −1. (+1/−1) lies 3.05 eV above the valence-band top and 0.71 eV below the conduction-band bottom. It takes more than one electron at once (negative U), and there the charge 0 lies 0.24 eV higher.", "Counting from the valence-band top, the study from r²SCAN's energies, in HSE06's gap of 3.77 eV on r²SCAN's structure, has (+1/−1) at 3.07 eV.", "At a charge of +1, it has 6 O at 1.87 to 2.76 Å, where Sr had 12 O at 2.52 to 3.04 Å (of which 6 O are now 3.31 to 3.67 Å away), and lies 0.9 Å off the site. At a charge of −1, it has 12 O at 2.60 to 3.07 Å, where Sr had 12 O at 2.52 to 3.04 Å.", "The defect's own relaxation in HSE06 gained 0.03 eV at +1, 0.03 eV at 0 and 0.01 eV at −1.", "The following capture's numbers are only for information, and aren't settled, since one of its two states isn't counted as stable. At a charge of −1 the defect can capture a hole from the valence-band top, which frees 2.81 eV. The atoms then move, by 6.9 amu^½ Å in mass-weighted distance, and give 1.87 eV to phonons, so the emission peaks at 0.94 eV. Of that relaxation, 0.31 eV is the correction for the cell's size, mostly for the ions' polarisation beyond it. The motion and its forces are only those within the cell. By the forces that set off that motion, the phonons' mean energy is 34 meV, and so the Huang–Rhys factor is 55. That makes the band 0.60 eV wide at half its height in the cold, and 0.78 eV at 300 K. The two states' parabolas cross 0.12 eV up, which is the classical barrier to capture without light. Any error in HSE06's gap passes into these energies. This capture is at the level (0/−1), 2.81 eV above the valence-band top and 0.95 eV below the conduction-band bottom. That isn't among the levels above, since the state at a charge of 0 misses being stable by 0.24 eV where it comes nearest. In that state, with one unpaired electron and 56% of the atoms' spin on one Ga, it has 6 O at 1.94 to 3.08 Å, where Sr had 12 O at 2.52 to 3.04 Å (of which 6 O are now 2.89 to 3.57 Å away), and lies 0.7 Å off the site.", "In such a compound of Bi and Ta, HSE06's gap may be too wide as well as too narrow, and the levels' depths err with it."], "on DD-RSH-CAM": ["Our DFT code then relaxed the perfect cell and four of the defect's structures in DD-RSH-CAM, on the same lattice. The perfect cell's atoms moved by up to 0.13 Å, which gained 1.07 eV, and the defect's structures were given the same moves beforehand. The valence-band top and the gap of 4.43 eV are DD-RSH-CAM's by our DFT code for the crystal's own cell, whose atoms were relaxed likewise, but on a k-mesh and with its symmetry kept. That narrowed the gap by 0.03 eV. DD-RSH-CAM's share of exact exchange falls from 100% at short range to 19% at long range, which is the inverse of the crystal's electronic permittivity, and is half way between at 0.3 Å. Where a band edge is made of d levels whose shell isn't full, DD-RSH-CAM's gap can be far too wide: by 1 to 3 eV in the monoxides from MnO to NiO (Liu et al., 2020, J. Phys.: Condens. Matter 32, 015502). In our tests it is 0.7 eV too wide in TiO₂, whose shell is empty, and in LiCoO₂, whose cobalt has no moment, it is 6.5 eV where HSE06 gives 4.2.", "At each structure's end our DFT code searched for a lower electronic state, with the net spin free. The atoms were held in that search, so it can miss a state that is lower only once they have moved. For the states that count it found none more than 0.03 eV lower.", "With r²SCAN, VASP also relaxed the states that are stable or nearly so in a larger supercell, of 252 atoms whose images lie 15.1 Å apart, and corrected them likewise. That changed their energies by −0.06 eV at +1, −0.05 eV at 0 and 0.00 eV at −1. DD-RSH-CAM wasn't run in that cell, and its energies at those charges are given the same changes. Any other charge takes the change of the nearest one that was repeated without a trapped carrier. Where its own electron is spread and not trapped, that state takes the change of the one without it.", "As the Fermi level rises through the gap, the defect's charge goes from +1 to −1. (+1/−1) lies 3.51 eV above the valence-band top and 0.92 eV below the conduction-band bottom. It takes more than one electron at once (negative U), and there the charge 0 lies 0.16 eV higher.", "Counting from the valence-band top, the study from r²SCAN's energies, in HSE06's gap of 3.8 eV, has (+1/−1) at 3.07 eV. That puts (+1/−1) 0.70 eV below HSE06's conduction-band bottom.", "At a charge of +1, it has 6 O at 1.87 to 2.73 Å, where Sr had 12 O at 2.53 to 3.03 Å (of which 6 O are now 3.29 to 3.69 Å away), and lies 0.9 Å off the site. At a charge of −1, it has 12 O at 2.59 to 3.04 Å, where Sr had 12 O at 2.53 to 3.03 Å.", "The defect's own relaxation in DD-RSH-CAM gained 0.07 eV at +1, 0.05 eV at 0 and 0.02 eV at −1.", "The following capture's numbers are only for information, and aren't settled, since one of its two states isn't counted as stable. At a charge of −1 the defect can capture a hole from the valence-band top, which frees 3.35 eV. The atoms then move, by 7.2 amu^½ Å in mass-weighted distance, and give 2.04 eV to phonons, so the emission peaks at 1.31 eV. Of that relaxation, 0.32 eV is the correction for the cell's size, mostly for the ions' polarisation beyond it. The motion and its forces are only those within the cell. By the forces that set off that motion, the phonons' mean energy is 36 meV, and so the Huang–Rhys factor is 58. That makes the band 0.63 eV wide at half its height in the cold, and 0.82 eV at 300 K. The two states' parabolas cross 0.21 eV up, which is the classical barrier to capture without light. Any error in DD-RSH-CAM's gap passes into these energies. This capture is at the level (0/−1), 3.35 eV above the valence-band top and 1.08 eV below the conduction-band bottom. That isn't among the levels above, since the state at a charge of 0 misses being stable by 0.16 eV where it comes nearest. In that state, with one unpaired electron and 57% of the atoms' spin on one Ga, it has 6 O at 1.93 to 3.02 Å, where Sr had 12 O at 2.53 to 3.03 Å (of which 6 O are now 2.89 to 3.59 Å away), and lies 0.7 Å off the site."]}, "run_times": ["HSE06 single point, with a search for lower states, in our DFT code (112 atoms): 26 s on one H200.", "HSE06 relaxation, with a search for lower states, in our DFT code (112 atoms): 28 s on one H100.", "HSE06 band edges of the host in our DFT code (28 atoms): 61 s on 16 vCPUs (AMD EPYC).", "HSE06 relaxation of the host's own cell in our DFT code (28 atoms): 318 s on 8 vCPUs (AMD EPYC).", "HSE06 band edges of the host in our DFT code (28 atoms): 111 s on 8 vCPUs (AMD EPYC).", "HSE06 relaxation, with a search for lower states, in our DFT code, 4 runs (112 atoms): 1,284 to 2,526 s each on 8 vCPUs (AMD EPYC, Intel Xeon).", "DD-RSH-CAM single point, with a search for lower states, in our DFT code (112 atoms): 41 s on one H200.", "DD-RSH-CAM relaxation, with a search for lower states, in our DFT code (112 atoms): 42 s on one H100.", "DD-RSH-CAM band edges of the host in our DFT code (28 atoms): 129 s on 16 vCPUs (AMD EPYC).", "DD-RSH-CAM relaxation of the host's own cell in our DFT code (28 atoms): 524 s on 8 vCPUs (AMD EPYC).", "DD-RSH-CAM band edges of the host in our DFT code (28 atoms): 783 s on 8 vCPUs (Intel Xeon).", "DD-RSH-CAM relaxation, with a search for lower states, in our DFT code, 4 runs (112 atoms): 2,190 to 8,124 s each on 8 vCPUs (AMD EPYC, Intel Xeon).", "HSE06 single point, with a search for lower states, in our DFT code (112 atoms): 3,615 s on 8 vCPUs (Intel Xeon).", "DD-RSH-CAM single point, with a search for lower states, in our DFT code (112 atoms): 5,321 s on 8 vCPUs (Intel Xeon).", "HSE06 single point of a reference in our DFT code, 2 runs (1 to 4 atoms): 17 to 37 s each on 8 vCPUs (AMD EPYC).", "r²SCAN single point, with a search for lower states, in our DFT code, 3 runs (112 atoms): 124 to 296 s each on 8 vCPUs (AMD EPYC, Intel Xeon).", "r²SCAN single point of a reference in our DFT code, 2 runs (1 to 4 atoms): 3 to 4 s each on 8 vCPUs (AMD EPYC)."]}